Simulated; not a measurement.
{"formula": "La7Bi", "space_group": "Fm-3m", "property": "electric field gradients and quadrupole couplings", "method": {"name": "r²SCAN", "program": "dft", "known_error": "In our tests on 74 crystals, 83 quadrupole couplings of various elements lay typically 10% from the measured ones, and within 25% four times in five, though small ones can be far off."}, "notes": ["The gradients are for atoms at rest. Vzz is the tensor's principal value of largest size. A coupling is the size of eQVzz/h, for the isotope's tabulated quadrupole moment Q (Stone, IAEA, INDC(NDS)-0833, 2021). A site's number counts its element's sites in the structure's order.", "Spin–orbit coupling is left out, which can move the gradients at and beside Bi. In our tests it moved some heavy elements' by next to nothing, and Bi's in Bi₂Se₃ by over half."], "values": {"sites": {"La1": {"Vzz_1e21_V_per_m2": 0.0}, "La2": {"Vzz_1e21_V_per_m2": -7.29, "asymmetry": 0.06, "Vzz_axis": "along ⟨110⟩ (towards a neighbouring Bi)", "isotope": "139La", "quadrupole_coupling_size_MHz": 36.3, "highest_NQR_line_MHz": 7.78}, "Bi": {"Vzz_1e21_V_per_m2": 0.0}}}, "structure": {"cell": {"a": 10.3}, "sites": [["La", "4a", 0, 0, 0], ["La", "24d", 0, 0.25, 0.25], ["Bi", "4b", 0.5, 0.5, 0.5]], "relaxed_in": "r²SCAN", "starting_structure": "a calculated one from the Alexandria database"}, "ground_state": {"method": "r²SCAN", "program": "dft", "energy_above_hull_meV_per_atom": 66, "magnetic_order": "none"}, "run_times": {"this_property": ["r²SCAN single point with electric field gradients, 2 runs (8 atoms): 16 s (9×9×9 k-mesh) and 22 s (11×11×11 k-mesh) on 4 vCPUs (AMD EPYC)."]}}